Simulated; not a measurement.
{"formula": "SrAuO2", "space_group": "Pmma", "property": "Mössbauer parameters", "of": {"nucleus": "197Au"}, "method": {"name": "r²SCAN", "program": "dft", "known_error": "Those of linear gold(I) were 11 to 38% too small, and those of square-planar gold(III) up to 1.9 mm/s off, most of all where the measured one is near zero."}, "notes": ["Spin–orbit coupling is left out, which can move the gradients at and beside Au. In our tests it moved some heavy elements' by next to nothing, and Bi's in Bi₂Se₃ by over half."], "caution": "The crystal's structure or ground state is in some doubt; see the notes after the results.", "structure": {"cell": {"a": 7.323, "b": 4.629, "c": 3.66}, "sites": [["Sr", "2e", 0.25, 0, 0.492], ["Au", "2b", 0, 0.5, 0], ["O", "2a", 0, 0, 0], ["O", "2f", 0.25, 0.5, 0.7503]], "relaxed_in": "r²SCAN", "starting_structure": "a calculated one from the Alexandria database"}, "values": {"sites": {"Au": {"isomer_shift_mm_per_s": null, "quadrupole_splitting_mm_per_s": 3.5, "Vzz_1e21_V_per_m2": 30.3, "asymmetry": 0.76, "Vzz_axis": "at 89° to its shortest bond (to O)"}}}, "ground_state": {"method": "r²SCAN", "program": "dft", "energy_above_hull_meV_per_atom": 130, "magnetic_order": "none"}, "notes_on_the_results": {"notes": ["The parameters are for atoms at rest. Velocities are for the γ ray of 77.3 keV. The splitting has the sign of eQVzz, for the ground level's tabulated quadrupole moment Q of +547 mb (Stone, IAEA, INDC(NDS)-0833, 2021).", "At Au the isomer shift comes out as +0.72 mm/s.", "By Löwdin's projections in the DFT code, Au's d orbitals hold 9.31 electrons, and dxy + dx²−y² − (dxz + dyz)/2 − dz² is −0.33, with z along the axis of Vzz. These counts move charge from anions to cations, so they compare only between sites with like neighbours, and to about 0.03 electron. A positive imbalance makes Vzz more positive, but uneven p orbitals, which aren't counted, often outweigh it.", "The isomer shift is against a source in Pt, from the density at the nucleus by a straight line that is fitted to the measured shifts of 12 sites. It misses those by nearly a fifth of their range, so the shift isn't given as a value.", "The remaining notes are on the crystal's structure and ground state.", "Another structure of this formula, one from the Materials Project in space group C2/m, lies 81 meV per atom below the crystal."]}, "run_times": {"this_property": ["r²SCAN single point with electric field gradients (8 atoms, 3,120 k-points): 98 s on 4 vCPUs (Intel Xeon).", "r²SCAN single point with electric field gradients on a coarser k-mesh as a check (8 atoms, 1,440 k-points): 46 s on 4 vCPUs (Intel Xeon).", "r²SCAN single point (8 atoms, 700 k-points): 26 s on 4 vCPUs (Intel Xeon).", "Together these used 11 vCPU-minutes."]}}